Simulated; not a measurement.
{"step": "AlI3* → AlI2* + I*", "covered_by": "I*, 5 in the cell, or 4.9 a nm²", "face": "IrAl(110)", "about": "Part of a network of reactions for the thermal atomic layer deposition of IrAl on itself. The slab was cut from the crystal at rev-vdW-DF2's lattice (a = 3.006 Å), and is 6.5 Å thick, with its lowest 50% of atoms held and Al and Ir outermost. In rev-vdW-DF2 it had the lowest surface energy, by only 1 to 3%, of 8 endings of 5 low-index faces that aren't polar, each in its smallest cell, at chemical potentials midway between those of the film's equilibria with its two neighbouring solids. In rev-vdW-DF2's tests of this slab with Cl, CO and an adatom, a finer k-mesh than the energies' moved an energy of adsorption by up to 0.04 eV (2.2%), a wider cell (where the site was the same) by 0.02 eV (1.0%), and more held layers by 0.08 eV (4.1%), where the percentages are of those energies' mean size.", "method": "Plane-wave PAW DFT in our DFT code. rev-vdW-DF2 made the structures and vibrations, from starts that learned potentials proposed, and r²SCAN+rVV10, optB88-vdW and RPBE are single points on those structures. optB88-vdW is close kin to rev-vdW-DF2, so their agreement shows little. RPBE has no dispersion, so it binds large fragments too weakly, to the slab and to each other. A star marks what is adsorbed. Energies are electronic, with no zero-point energy unless they say so. PET-MAD ran with D3 dispersion. The slab is Al32Ir32, with its lowest 32 atoms held, in a cell of 1.02 nm² by 25 Å, with a dipole correction. Its k-mesh is 2×2 shifted for structures and 3×3 for energies, which are extrapolated from a Gaussian smearing of 0.2 eV. Each energy had a search for lower electronic states. rev-vdW-DF2's also tested for a magnet, and the other methods have spin only where it found one. In a bond or a structure the slab's atoms are marked (s) and the layer's (l), and z is from the slab's highest atom under the layer alone. Atoms count as bonded within 1.22 times the sum of their covalent radii plus 0.1 Å, and hollows of different stacking aren't told apart. Wavenumbers are with the slab held still, so by the reduced mass the stretch of a bond to one of its atoms is too low, by up to about half where that atom is much the lighter. The layer is held still too, so the stretch of a heavy atom's bond to one of its light atoms can be several times too low. The layer's copies are spectators, and whatever the equation names is added to them. Every structure has that same count, which stay whole on the slab but are arranged anew, and its energy is taken against the layer alone, as its own search arranged it, which needn't be the lowest way. What is added can squeeze the spectators into the rest of a small cell, which can cost more than on a wide face at this coverage. Only a metal atom that is added, bare or in a complex, may bond to spectators, and not if one of its ligands is their like. Any other bond to one counts as another species, and so as another step. Whether such a layer would form, or last at a process's temperature, isn't tested here. Each reactant and product is at its lowest found, in a cell of its own with the whole layer. But AlI3* was sought by landing the free molecule, so a lower form may lie behind a barrier. A path may pass through such a form, and the values still count from the given one.", "the_layer_alone_in_rev-vdW-DF2": {"copies_by_their_bonds": {"I to 1 Al and 2 Ir": 3, "I to 1 Al and 1 Ir": 2}}, "search": "The learned potential PET-MAD began 18 scans and 40 guesses with the bonds half made, tried tops in 64 further arrangements of the spectators, and refined the lowest. DFT tried 1 of its lowest paths, and a lower one may exist. Moves between sites, of the spectators too, are taken to be faster than the step.", "known_errors": ["Against 15 barriers of small molecules on Ru, Rh, Ir and NiAl, derived from measurements (three are those of functionals that match molecular beams, one of them RPBE), the mean absolute error was 0.41 eV (46% of the mean size) in rev-vdW-DF2, 0.50 (55%) in r²SCAN+rVV10, 0.35 (39%) in optB88-vdW and 0.16 (18%) in RPBE. On average rev-vdW-DF2 put the 7 from the gas 0.56 eV (77%) too low, the 5 splittings on the surface 0.29 eV (31%) too low and the 3 recombinations 0.28 eV (22%) too high. In rev-vdW-DF2, 29 differences between them of over 0.2 eV (0.87 on average) were 58% off, and 86% had the right sign. So rev-vdW-DF2 missed our pass mark (0.2 eV and 25%, with differences under 50% off and 85% right in sign). RPBE met it. Trends between faces are barely tested. No measured case had a halogen, a precursor or a large ligand, or was on Mo or a silicide.", "In all 26 whole reactions that were checked against tabulated enthalpies (of metal halides, carbonyls and RuO₄), all four methods put the way from the gaseous precursor to the film too far uphill, by a mean 1.6 to 1.9 eV a molecule (47% to 57% of the mean size). Their spread doesn't show this error, and how it's shared among the steps is unknown.", "That check is of clean faces. Among spectators only two values were checked, water's binding among O on Ru and CO's barrier to burning among O on Rh (with 0.44 of a layer, against the measured 0.5), and the mean absolute error was 0.18 eV (20% of the mean size) in rev-vdW-DF2, 0.33 (37%) in r²SCAN+rVV10, 0.18 (21%) in optB88-vdW and 0.27 (30%) in RPBE. These are too few for a pass.", "A lower arrangement may exist. A fragment that is no step's reactant has seldom had such a start.", "Of 161 random states and tops on covered faces, a search twice as long from another seed found one lower by over 0.1 eV for 29 (18%), by 1.12 eV at most, and only a higher one for 25. It found one for 1 of the 2 that had none.", "In 14 random cases with no spin in the narrower cells, VASP's r²SCAN+rVV10 gave the saddles' heights over their two ends within 0.008 eV of this program's on average (1.0% of their mean size), and 0.04 eV at worst."], "outcome": "The top is a saddle that was converged on DFT's forces, with a negative curvature along its mode. DFT relaxations from its two sides gave the structures before and after it. Those could stop at 0.05 eV/Å, so either may be a shelf and no true minimum.", "top_above_the_reactants_eV": {"covered": {"rev-vdW-DF2": 0.47, "r²SCAN+rVV10": 0.48, "optB88-vdW": 0.48, "RPBE": 0.54, "range": "0.07 eV, 14% of their mean size (0.01 eV without RPBE)"}, "clean": {"rev-vdW-DF2": 0.03, "r²SCAN+rVV10": 0.01, "optB88-vdW": 0.05, "RPBE": 0.06}}, "top_above_the_free_molecule_eV": {"covered": {"rev-vdW-DF2": -0.48, "r²SCAN+rVV10": -0.4, "optB88-vdW": -0.52, "RPBE": 1.6, "range": "2.12 eV, 283% of their mean size (0.12 eV without RPBE)", "signs": "differ, but only by RPBE's"}, "clean": {"rev-vdW-DF2": -3.23, "r²SCAN+rVV10": -3.59, "optB88-vdW": -3.14, "RPBE": -1.91}}, "rise_of_the_top_from_the_clean_face_eV": {"rev-vdW-DF2": 2.75, "r²SCAN+rVV10": 3.2, "optB88-vdW": 2.61, "RPBE": 3.51, "range": "0.90 eV, 30% of their mean size (0.59 eV without RPBE)", "signs": "agree"}, "rates": {"about": "By transition-state theory, at kT/h over the highest in free energy of the top and the two sides, with no tunnelling, diffusion or count of equivalent paths. Where two fragments meet, a constant is per site, and is to be multiplied by both coverages. The adsorbate's atoms vibrate harmonically on a rigid slab, with imaginary modes and those under 50 cm⁻¹ raised to that, which understates the entropy of what is loosely bound. They leave out the layer's own vibrations and the entropy of its arrangements. The products apart have no energy here, so no rise to them is counted.", "°C": [200, 300, 400], "forward": {"rev-vdW-DF2_zero_point_change_to_the_top_eV": -0.01, "rev-vdW-DF2_prefactor_over_the_top_at_300_°C_per_s": "3.3e+12", "log10_rate_constant_per_s": {"rev-vdW-DF2": [7.5, 8.4, 9.0], "r²SCAN+rVV10": [7.4, 8.3, 9.0], "optB88-vdW": [7.5, 8.4, 9.0], "RPBE": [6.8, 7.8, 8.5], "range": [0.7, 0.6, 0.5], "range_without_RPBE": [0.1, 0.1, 0.0]}}, "from_the_gas": {"about": "Of an ideal gas that is trapped at every collision, and then either leaves or takes this step, on 15 sites a nm². It assumes a free way to where the path begins, which may be a ready hole in the layer, so the real chance may be orders of magnitude lower.", "collisions_per_site_and_s_at_10_Pa": [4000.0, 3600.0, 3400.0], "log10_chance_per_collision_if_the_way_in_is_free": {"rev-vdW-DF2": [-0.8, -1.5, -1.9], "r²SCAN+rVV10": [-1.6, -2.1, -2.5], "optB88-vdW": [-0.5, -1.1, -1.6], "RPBE": [-22.9, -19.7, -17.4], "range": [22.4, 18.6, 15.8], "range_without_RPBE": [1.1, 1.0, 0.9]}}}, "in_rev-vdW-DF2": {"apart": {"AlI3*": "Al to 1 Ir; I to 1 Al (×2)", "I*": "I to 1 Al and 1 Ir"}, "along_the_path": {"before": {"eV_against_the_top_on_the_structures_mesh": -0.49, "parting_Al1–I4_Å": 2.68, "bonded": "Al to 1 Ir; I to 1 Al (×2)"}, "top": {"eV_against_the_top_on_the_structures_mesh": 0.0, "parting_Al1–I4_Å": 3.1, "bonded": "Al to 1 Al and 1 Ir; I to 1 Al"}, "after": {"eV_against_the_top_on_the_structures_mesh": -0.18, "parting_Al1–I4_Å": 3.93, "bonded": "Al to 1 Ir; I to 1 Al and 1 Ir"}}, "at_the_top": {"bonds_to_the_slab_Å": {"Al1–Ir(s)": [2.46], "Al1–Al(s)": [3.12], "I4–Al(s)": [2.76]}, "own_bonds_Å": {"Al1–I2": 2.58, "Al1–I3": 2.6, "Al1–I4": 3.1}, "bader_charge_e": 0.09, "bader_charges_e": {"Al1": 1.89, "I2": -0.65, "I3": -0.65, "I4": -0.5}, "work_function_eV": {"the_layer_alone": 4.8, "with_it": 5.41}, "wavenumbers_cm-1": "30i 35 46 58 61 64 87 95 102 128 287 354", "to_the_nearest_spectators_Å": ["I4–I(l) 3.58", "I4–I(l) 3.60", "I4–I(l) 3.74"], "structure_Å": "Al1 0.00 0.00 2.25; I2 -0.05 -1.59 4.28; I3 -0.46 2.25 3.47; I4 3.08 -0.17 2.55; Al(s) 2.10 -0.28 -0.03; Ir(s) -0.44 -0.24 -0.16; I(l) 2.81 3.36 2.03; I(l) 3.54 -3.73 2.26; I(l) 6.55 1.21 2.26"}}, "notes": ["In RPBE the reactant lies above the free molecule at this structure, so barriers and rates from that state mean little there."], "doubts": ["The barrier to getting through the layer from the gas has no estimate here, and may be what limits this step.", "Some of these results are doubtful; see the notes after them."], "notes_on_the_results": {"doubts": ["On PET-MAD 61 of 112 starts of AlI3* on the clean face broke up, so it may split as it lands. Its state is only the lowest that stayed whole."]}, "run_times": ["a search for a fragment's layers with the learned potential PET-MAD (74 atoms): 1,020 s on 16 vCPUs (AMD EPYC).", "anneals by molecular dynamics, and relaxations with a learned potential, and not DFT (69 atoms): 111 s on one shared H100.", "relaxations with a learned potential, and not DFT (69 atoms): 1 s on one shared H100.", "rev-vdW-DF2 relaxation of a slab in our DFT code, 5 runs (69 atoms): 52 to 100 s each on 16 vCPUs (AMD EPYC).", "rev-vdW-DF2 single point on a slab in our DFT code, with a search for lower electronic states, 4 runs (69 to 73 atoms): 26 to 373 s each on 16 vCPUs (AMD EPYC, Intel Xeon).", "a search for a fragment's poses with the learned potential PET-MAD (68 atoms): 512 s on 16 vCPUs (AMD EPYC).", "a search for a step's saddles with the learned potential PET-MAD, 2 runs (68 to 73 atoms): 450 to 1,168 s each on 16 vCPUs (Intel Xeon).", "a search for a fragment's poses among spectators with the learned potential PET-MAD (73 atoms): 193 s on 16 vCPUs (AMD EPYC).", "rev-vdW-DF2 search for a saddle and its ends in our DFT code, with the learned potential PET-MAD choosing the steps (73 atoms): 728 s on 16 vCPUs (Intel Xeon).", "r²SCAN+rVV10 single point on a slab in our DFT code, with a search for lower electronic states, 2 runs (69 to 73 atoms): 95 to 257 s each on 16 vCPUs (AMD EPYC, Intel Xeon).", "optB88-vdW single point on a slab in our DFT code, with a search for lower electronic states, 2 runs (69 to 73 atoms): 41 to 63 s each on 16 vCPUs (AMD EPYC).", "RPBE single point on a slab in our DFT code, with a search for lower electronic states, 2 runs (69 to 73 atoms): 26 to 42 s each on 16 vCPUs (AMD EPYC, Intel Xeon).", "rev-vdW-DF2 force constants of an adsorbate by finite differences in our DFT code (73 atoms): 352 s on 16 vCPUs (Intel Xeon)."]}